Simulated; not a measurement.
{"material": "amorphous Hf₄₆La₃₄Al₂₀ oxynitride with 12% N", "family": "amorphous high-κ oxides", "design": {"base": "Hf", "second": "La", "second_percent": 34, "third": "Al", "third_percent": 20, "fourth": null, "fourth_percent": 0, "nitrogen": 12}, "nominal_atomic_percent": {"Al": 7.6, "Hf": 17.48, "La": 12.92, "N": 7.44, "O": 54.57}, "method": "One cell of this glass, which learned potentials quenched from the melt and DFT then relaxed. One cell's values scatter about the glass's. Springs kept the hot anions from pairing. So fast a quench leaves more disorder than a real glass has, and the composition may really crystallise or unmix. VASP then calculated the cells in r²SCAN+rVV10 at one k-point, without spin. A cell counts as relaxed if no force is over 0.15 eV/Å. A learned potential proposes how the ions follow a strain or a field, and directions in which it slides are pinned. That can leave one cell's modulus a fifth too high. The moduli are Voigt's averages, an upper bound. Neighbours are counted within 1.32 times the cation's usual distance to its three nearest anions, and their means are over the cations. The mean bond length averages each kind of bond's median. The formation energy is from the elements' crystals and molecules, whose runs had their own cutoff and k-meshes, with no correction. The electrons' responses are plain r²SCAN's. The spectrum is of independent electrons on a finer mesh, with the empty bands raised by HSE06's shift. Tauc's line is fitted where α is 30,000 to 200,000 per cm, and no gap is given where it ends well below the cells' lowest transitions. The index is at 633 nm, from ε∞ in a finite field, with that spectrum's dispersion.", "check_against_measurements": {"summary": "Against measurements on dense films and bulk glasses of oxides and oxynitrides, this method's mean error, and its root-mean-square error in a change, were: density 1% low and 5% (45 cases); Young's modulus 18% low and 21% (29 cases); index 1% high and 3% (34 cases); dielectric constant κ 3% low and 37% (76 cases); Tauc gap 13% low and 23% (31 cases, and 1 with no value). Over amorphous materials of all sorts, they were 1% high and 2% for 50 bond lengths, and 1% high and 13% for 53 coordination numbers. No formation energy or thermal conductivity was compared.", "properties": {"density": {"bar": "met", "least_change_taken_as_resolved": "12%"}, "Young's modulus": {"bar": "missed, with an error in a change of 21% (23% among films), against a bar of 11% and 64% for predicting no change", "least_change_taken_as_resolved": "26%"}, "refractive index": {"bar": "missed, with an error in a change of 4.1% among films, against a bar of 3.5% and 19% for predicting no change", "least_change_taken_as_resolved": "7%"}, "dielectric constant κ": {"bar": "missed, with an error in a change of 37% (45% among films), against a bar of 15% and 90% for predicting no change", "least_change_taken_as_resolved": "57%"}, "Tauc gap": {"bar": "missed, with an error in a change of 23%, against a bar of 9% and 39% for predicting no change", "least_change_taken_as_resolved": "26%"}, "mean bond length": {"bar": "missed, with an error in a change of 2.7% among films, against a bar of 2% and 22% for predicting no change", "least_change_taken_as_resolved": "4%"}, "mean coordination number": {"bar": "missed, with an error in a change of 13% (15% among films), against a bar of 10% and 69% for predicting no change", "least_change_taken_as_resolved": "17%"}}}, "known_limit": "In the comparison with measurements, five of nine films with much La or Zr had a calculated κ of 1.6 to 1.8 times the measured one, though two of LaLuO₃ had a third too little. So a rise in κ that comes from adding either may not be real.", "atoms_in_the_cell": {"Al": 8, "Hf": 17, "La": 13, "N": 7, "O": 55}, "density_g_per_cm3": 7.336, "youngs_modulus_gpa": 124.698, "mean_coordination": 6.105, "mean_bond_length_angstrom": 2.232, "formation_energy_ev_per_atom": -3.399, "bulk_modulus_gpa": 119.408, "shear_modulus_gpa": 47.022, "failures": [], "structure_from_the_learned_potential": {"cubic_cell_side_angstrom": 11.102, "positions_angstrom": {"Al": [[8.652, 8.468, 1.398], [4.171, 10.585, 10.748], [10.18, 3.682, 5.649], [5.842, 10.652, 2.829], [10.284, 4.681, 3.254], [10.815, 10.305, 2.804], [9.644, 5.441, 11.08], [8.656, 3.338, 1.183]], "Hf": [[7.325, 2.397, 6.527], [2.369, 9.138, 4.841], [10.163, 7.711, 9.367], [10.387, 0.454, 0.229], [4.641, 10.753, 7.656], [6.554, 7.475, 4.226], [4.938, 6.762, 7.473], [0.991, 3.055, 1.181], [8.481, 5.996, 7.315], [6.896, 1.141, 9.448], [8.474, 1.468, 3.187], [4.24, 8.154, 1.195], [5.827, 4.613, 4.885], [2.861, 11.099, 2.179], [6.211, 4.347, 9.529], [6.521, 8.659, 9.664], [9.745, 10.662, 8.546]], "La": [[2.799, 5.65, 10.082], [0.898, 8.355, 0.817], [0.17, 0.748, 5.807], [10.224, 7.949, 5.077], [1.847, 9.021, 8.353], [1.148, 5.529, 6.902], [2.611, 2.045, 9.24], [7.408, 10.106, 6.016], [4.699, 2.778, 1.378], [6.947, 5.898, 1.441], [3.363, 2.076, 4.88], [2.79, 5.867, 3.324], [10.222, 3.037, 8.94]], "N": [[10.884, 9.72, 9.884], [6.54, 0.659, 7.488], [5.116, 6.391, 5.502], [8.902, 0.871, 9.887], [5.783, 10.537, 9.837], [0.971, 7.21, 9.74], [9.871, 2.01, 1.494]], "O": [[9.943, 0.168, 3.908], [9.72, 9.849, 1.44], [0.357, 8.798, 3.36], [0.875, 10.873, 1.597], [9.246, 5.888, 9.34], [9.697, 7.24, 0.443], [0.82, 4.579, 2.582], [2.294, 2.044, 2.447], [8.237, 7.869, 3.002], [0.7, 1.722, 10.652], [0.174, 0.877, 8.106], [4.824, 7.651, 10.405], [7.38, 0.1, 2.313], [10.4, 5.553, 4.789], [2.673, 3.623, 0.22], [7.206, 8.207, 0.448], [0.852, 3.256, 5.695], [4.304, 4.066, 3.592], [7.498, 3.048, 8.527], [3.549, 0.945, 0.398], [2.864, 9.457, 0.235], [0.89, 9.431, 6.174], [7.491, 4.522, 6.232], [10.96, 4.308, 10.959], [9.397, 2.277, 6.545], [3.652, 9.624, 6.298], [4.588, 0.789, 3.193], [8.383, 8.957, 8.846], [1.558, 4.016, 8.575], [5.209, 7.094, 2.603], [6.79, 6.271, 8.506], [10.252, 7.273, 7.346], [7.24, 2.92, 2.128], [4.952, 10.073, 1.391], [1.908, 7.106, 5.009], [7.877, 7.473, 5.868], [7.496, 1.149, 4.924], [3.542, 1.252, 7.086], [8.1, 4.287, 10.883], [5.503, 2.471, 10.115], [5.636, 8.713, 7.739], [6.048, 9.441, 4.13], [3.279, 10.727, 9.13], [2.053, 0.014, 4.215], [5.347, 4.858, 0.179], [3.059, 9.02, 2.881], [9.572, 3.228, 4.023], [7.06, 5.529, 3.666], [10.027, 4.641, 7.185], [3.01, 6.968, 7.845], [5.464, 2.86, 5.773], [9.27, 4.96, 1.819], [4.624, 4.9, 8.457], [2.711, 6.783, 1.182], [9.533, 10.263, 6.551]]}}, "structure_relaxed_by_dft": {"cubic_cell_side_angstrom": 11.095, "positions_angstrom": {"Al": [[8.641, 8.471, 1.404], [4.192, 10.581, 10.749], [10.177, 3.689, 5.642], [5.849, 10.652, 2.823], [10.259, 4.678, 3.254], [10.818, 10.303, 2.803], [9.64, 5.432, 11.075], [8.635, 3.331, 1.181]], "Hf": [[7.323, 2.387, 6.524], [2.36, 9.14, 4.828], [10.143, 7.692, 9.371], [10.379, 0.452, 0.238], [4.643, 10.75, 7.646], [6.551, 7.469, 4.218], [4.927, 6.751, 7.477], [0.983, 3.047, 1.184], [8.469, 5.991, 7.301], [6.896, 1.142, 9.455], [8.459, 1.467, 3.192], [4.243, 8.148, 1.185], [5.822, 4.606, 4.879], [2.867, 11.087, 2.172], [6.201, 4.332, 9.536], [6.528, 8.637, 9.647], [9.747, 10.655, 8.532]], "La": [[2.801, 5.652, 10.087], [0.9, 8.375, 0.811], [0.173, 0.76, 5.796], [10.228, 7.951, 5.082], [1.841, 9.045, 8.358], [1.144, 5.537, 6.913], [2.607, 2.032, 9.232], [7.399, 10.073, 6.025], [4.667, 2.791, 1.39], [6.95, 5.9, 1.434], [3.354, 2.081, 4.869], [2.765, 5.871, 3.32], [10.221, 3.055, 8.942]], "N": [[10.88, 9.7, 9.883], [6.554, 0.652, 7.496], [5.096, 6.381, 5.492], [8.92, 0.883, 9.853], [5.797, 10.521, 9.835], [0.961, 7.194, 9.736], [9.869, 2.016, 1.487]], "O": [[9.936, 0.174, 3.894], [9.735, 9.832, 1.439], [0.382, 8.807, 3.368], [0.878, 10.875, 1.596], [9.252, 5.85, 9.333], [9.671, 7.232, 0.431], [0.801, 4.577, 2.583], [2.298, 2.049, 2.446], [8.241, 7.864, 3.007], [0.706, 1.708, 10.654], [0.22, 0.843, 8.098], [4.82, 7.648, 10.382], [7.392, 0.087, 2.29], [10.365, 5.545, 4.793], [2.668, 3.627, 0.225], [7.2, 8.203, 0.448], [0.872, 3.262, 5.676], [4.276, 4.071, 3.591], [7.488, 3.046, 8.525], [3.553, 0.943, 0.406], [2.872, 9.463, 0.243], [0.892, 9.427, 6.184], [7.49, 4.521, 6.215], [10.953, 4.294, 10.958], [9.405, 2.275, 6.539], [3.654, 9.632, 6.273], [4.593, 0.791, 3.192], [8.39, 8.951, 8.826], [1.542, 3.999, 8.572], [5.212, 7.103, 2.601], [6.792, 6.277, 8.518], [10.24, 7.255, 7.345], [7.218, 2.914, 2.129], [4.952, 10.068, 1.392], [1.886, 7.098, 5.01], [7.866, 7.48, 5.868], [7.487, 1.141, 4.922], [3.534, 1.251, 7.085], [8.074, 4.284, 10.876], [5.483, 2.466, 10.112], [5.633, 8.71, 7.725], [6.062, 9.439, 4.118], [3.304, 10.713, 9.134], [2.037, 0.019, 4.212], [5.334, 4.87, 0.181], [3.074, 9.019, 2.883], [9.553, 3.222, 4.023], [7.057, 5.526, 3.661], [10.018, 4.636, 7.176], [2.997, 6.979, 7.836], [5.465, 2.846, 5.769], [9.259, 4.953, 1.811], [4.62, 4.894, 8.451], [2.705, 6.793, 1.18], [9.519, 10.259, 6.532]]}}, "run_times": ["melt and quench on the learned potential PET-MAD-S 1.6 (with VASP's single points, to correct its pressure), 6 runs (100 atoms): 7,137 to 9,161 s each on 4 vCPUs (AMD EPYC).", "r²SCAN+rVV10 relaxation in VASP, 6 runs (100 atoms): 423 to 1,418 s each on 16 vCPUs (AMD EPYC, Intel Xeon).", "r²SCAN response to a field in VASP, 4 runs (100 atoms): 1,482 to 2,861 s each on 16 vCPUs (AMD EPYC, Intel Xeon).", "r²SCAN+rVV10 force constants in VASP, 4 runs (100 atoms): 850 to 1,511 s each on 16 vCPUs (AMD EPYC).", "r²SCAN+rVV10 elastic constants in VASP, with no result: 3,236 s on 16 vCPUs (Intel Xeon).", "HSE06 levels in VASP, 4 runs (100 atoms): 376 to 821 s each on 16 vCPUs (AMD EPYC, Intel Xeon).", "r²SCAN optical spectrum in VASP, 4 runs (100 atoms): 814 to 1,515 s each on 16 vCPUs (AMD EPYC).", "r²SCAN+rVV10 elastic constants in VASP, 5 runs (100 atoms): 1,217 to 1,998 s each on 16 vCPUs (AMD EPYC, Intel Xeon)."]}